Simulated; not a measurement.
{"property": "migration barrier, by several methods", "host": "MoS2", "host_structure": "bulk 2H", "defect": "interstitial Ti", "charge": 2, "unpaired_electrons": 2, "definition": "The highest point of the lowest path that was found on which the guest can travel without end in at least one direction, counted from the defect's lowest form (a form is a relaxed local minimum), at a fixed charge and spin. As for diffusion in equilibrium, the path needn't pass through that form, though a guest that starts there has to get out of it first. The guest may take a host atom's site while that atom stays beside it (within 3.3 Å for the lowest form, unless the path has a lower one, and about 4.7 Å on the way, or 0.3 Å more in the larger cell). It leaves out the energy to form the defect, and any trapping at others. That path is r²SCAN's, for travel within the (0 0 1) plane. A rough first look in r²SCAN tried the charges +4, +3, +2, +1 and 0. This one was taken as the lowest of those over part of the gap. It needn't be the stable one at a given Fermi level.", "in_every_method": "The structures are r²SCAN's, in fixed supercells on the host's measured lattice (Physical Review B 65, 092105, 2002), and the other methods' values are at those. A method shares the doubts of those that it builds on. There is no zero-point, thermal or spin–orbit term, and the two functionals have no added dispersion term. The number of unpaired electrons is held. A charged cell has a uniform background, and no correction, which would nearly cancel in a barrier.", "check_against_measurements": "Only the two functionals were set against measurements of anything like this defect. The search can miss a lower form or path, which no later method would mend, and a measured barrier can include trapping or be along a harder direction.", "methods": [{"method": "r²SCAN", "program": "dft", "how": "Plane-wave PAW DFT, on the host's measured lattice (Physical Review B 65, 092105, 2002), with the supercell fixed and all atoms free, but for one far atom in each layer, whose two coordinates along the layer were fixed to keep the layers in register. Forms were relaxed from many starts and joined by climbing-image elastic bands, in r²SCAN at 420 eV, in 72 sites with one mean-value k-point. The search then went on from its low forms and hops in 192 sites with one mean-value k-point. In all it took 129 relaxations and 99 bands in r²SCAN. r²SCAN's barrier is from single points on the deciding structures, at 520 eV with 2×2×2 k-points. Those runs were made earlier, and aren't among the times below.", "known_error": "It missed 10 loosely measured barriers of interstitials, most in nitrides, by 0.43 eV on average (at worst 1.15 too low).", "doubts": ["Some of these results are doubtful; see the notes after them."], "barrier_eV": 1.1, "notes_on_the_results": {"doubts": ["r²SCAN's barrier changed by -0.16 eV from the smaller supercell to the larger, so it may not be converged in the cell's size. The larger has twice as many layers but is only 15% wider, so the guest is hardly more dilute along them."]}}, {"method": "HSE06", "program": "dft", "how": "r²SCAN's value, plus the change from r²SCAN to HSE06 in self-consistent single points, in 72 sites at 520 eV with one mean-value k-point.", "known_error": "With its own structures it did about as well as r²SCAN on those.", "barrier_eV": 1.04}, {"method": "RPA+ on r²SCAN's orbitals", "program": "dft", "how": "r²SCAN's value, plus the change from r²SCAN to exact exchange with random-phase correlation and a local short-range correction, evaluated once on r²SCAN's orbitals. That is for the whole cell of 72 sites at 500 eV, without the cores' correlation, at the one k-point (½, ½, 0).", "known_error": "It wasn't checked on this sort of defect, and was no nearer than r²SCAN to other guests' measured barriers. Another k-point moved its change by up to 0.24 eV in a test with a small gap, and by 0.03 or less in four others.", "barrier_eV": 1.19, "each_run_with_its_scf": ["38.6 minutes on 32 vCPUs, with 30 GiB", "36.2 minutes on 32 vCPUs, with 30 GiB"]}, {"method": "RPA+ on HSE06's orbitals", "program": "dft", "how": "HSE06's value, plus the change from HSE06 to exact exchange with random-phase correlation and a local short-range correction, evaluated once on HSE06's orbitals. That is for the whole cell of 72 sites at 500 eV, without the cores' correlation, at the one k-point (½, ½, 0).", "known_error": "It wasn't checked on this sort of defect, and was no nearer than r²SCAN to other guests' measured barriers. Other k-points moved its change by up to 0.05 eV in five hops in Si and Ge.", "doubts": ["Some of these results are doubtful; see the notes after them."], "barrier_eV": 1.17, "each_run_with_its_scf": ["45.5 minutes on 32 vCPUs, with 38 GiB", "50.3 minutes on 32 vCPUs, with 38 GiB"], "notes_on_the_results": {"doubts": ["The program warned of gap_may_close, as given below."]}}, {"method": "CCSD(T) embedded in RPA+", "program": "dft", "how": "The value in RPA+ on HSE06's orbitals, plus the change when coupled cluster with singles, doubles and perturbative triples replaces it for a region around the defect, in the same cell and at the same k-point. It keeps about 8 to 11 virtual natural orbitals for each occupied one, with an MP2 correction for more. The rest of the crystal stays in RPA+.", "known_error": "It wasn't checked on this sort of defect, and was no nearer than r²SCAN to other guests' measured barriers. A larger region or more virtual orbitals moved it by up to 0.03 eV in five simple closed-shell hops.", "why_null": "It wasn't run, since a region of whole shells, with all the nearest neighbours of the atoms that change, would have over about 33 occupied orbitals, the limit that was set for these machines' memory.", "barrier_eV": null}], "warnings_in_those_runs": {"gap_may_close": "In an SCF for embedding: The band gap may be spurious or overestimated because this calculation uses exact exchange with too few k-points."}, "structures": {"about": "r²SCAN's places in the smaller cell, in Å, of the atoms near the change, at the minimum and then at the saddle, where like atoms are paired by nearness. The saddle needn't lie beside the minimum, so the arrows needn't show a single hop, and an atom's periodic image may be nearer to the guest than the place that is shown.", "unit_cell_ang": [[3.169, 0.0, 0.0], [-1.585, 2.744, 0.0], [0.0, 0.0, 12.324]], "supercell_ang": [[9.507, 5.489, 0.0], [0.0, -10.978, 0.0], [0.0, 0.0, -12.324]], "atoms": ["Ti 0.00 0.00 0.00 → 1.08 -1.17 0.22", "S 1.61 -0.92 -1.59 → 1.79 -0.77 -1.86", "S 0.00 -1.87 1.59 → -0.25 -1.97 1.84", "S 1.61 0.93 1.59 → 1.46 0.84 1.59", "S -1.61 -0.93 -1.59 → -1.46 -0.85 -1.54", "S -1.61 0.93 1.59 → -1.67 0.86 1.62", "S 0.00 1.87 -1.59 → 0.09 1.88 -1.60", "S 3.17 -1.83 1.56 → 3.02 -1.87 1.59", "Mo 1.60 -0.93 3.14 → 1.47 -0.97 3.22", "S 0.00 -3.65 -1.56 → 0.10 -3.57 -1.54"]}, "run_times": ["r²SCAN single point, in the DFT code, 2 runs (73 atoms): 14 to 20 s each on 16 vCPUs (AMD EPYC).", "HSE06 single point, in the DFT code, 2 runs (73 atoms): 144 to 152 s each on 16 vCPUs (AMD EPYC).", "RPA+ single point on r²SCAN's orbitals, in the DFT code, 2 runs (73 atoms): 2,176 to 2,317 s each on 32 vCPUs (AMD EPYC).", "RPA+ single point on HSE06's orbitals, in the DFT code, 2 runs (73 atoms): 2,729 to 3,019 s each on 32 vCPUs (AMD EPYC)."]}